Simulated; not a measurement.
{"formula": "Hf2Ga2Al", "space_group": "Fdd2", "property": "Bader charges", "method": {"name": "r²SCAN, with Bader's analysis of the density", "program": "our DFT code", "known_error": "In our tests on over 100 crystals, our DFT code's and VASP's mean charges of an element differed by 0.01 e in the median, and by about 0.3 e at most, in perchlorates, where our DFT code's match a calculation with all the electrons."}, "notes": ["A Bader charge is not an oxidation state: in a salt it's usually smaller, and in an alloy it also counts how the atoms share the space.", "Our own script averages the atoms' charges, and gives any maximum of the density on a bond between two like atoms of a non-metal or metalloid to those atoms.", "Electrons between the atoms, as in an electride, count as an atom's unless the density has a maximum there.", "The values leave out spin–orbit coupling."], "structure": {"cell": {"a": 9.332, "b": 13.925, "c": 5.378}, "sites": [["Hf", "16b", 0.074, 0.1983, 0], ["Ga", "16b", 0.0708, 0.1198, 0.5129], ["Al", "8a", 0, 0, 0.1618]], "relaxed_in": "r²SCAN", "starting_structure": "a calculated one, made by putting other elements into a structure from the Materials Project or the Crystallography Open Database and relaxing it with the learned potential PET-OMat"}, "values": {"mean_charges_e": {"Hf": 1.23, "Ga": -1.47, "Al": 0.49}, "mean_basin_volumes_Å3": {"Hf": 16.1, "Ga": 20.9, "Al": 13.3}}, "ground_state": {"method": "r²SCAN", "program": "our DFT code", "energy_above_hull_meV_per_atom": 0, "magnetic_order": "none"}, "run_times": {"this_property": ["Our DFT code, r²SCAN single point with Bader charges (10 atoms, 600 k-points): 65 s on 4 vCPUs (AMD EPYC)."]}}